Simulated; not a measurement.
{"material": "Ca(111) on HfSi(210) (FeB structure)", "family": "metal films on ceramics with which they would react", "design": {"metal": "Ca(111)", "substrate": "HfSi(210)"}, "interface": "Ca(111) on HfSi(210) (FeB structure)", "metal_structure": "fcc", "model": "A clean film on a clean face, at 0 K. It is strained to a common cell with at least six of its atoms to a layer, and never to a smaller one or a multiple of that, even where the two lattices match, so it usually meets the face at many different sites. The work of adhesion is the work to part them, or twice the metal's surface energy if that is less. The contact angle follows from it by the Young–Dupré equation.", "method": "r²SCAN+rVV10 with PAW at 450 eV, in the DFT code. The learned potential PET-MAD searched for the face's reconstruction and the film's placing, and DFT relaxed the lowest that it found, with the ceramic's lower half held and the film's outer layers rigid. There is no dipole correction. Each material's crystal and surface energy, and an insulator's band edges, were calculated once beforehand, and aren't among this design's timed runs.", "check_against_measurements": {"summary": "This method failed its check. On 45 pairs that would react, changes in the work of adhesion were 1.3 J/m² from those of liquid drops, mostly read at second hand, where 0.45 was allowed and predicting none gives 0.94. Under half of the large changes had the right sign. The drops' works were divided by 0.78, for temperature. A real drop lies on the products of its reaction, while this film lies on the unreacted crystal. The angle was not scored, and the height and any barrier are unchecked.", "properties": {}}, "warnings": ["To fit the cell, the film is strained by over 7% in one direction, far more than a thick film would hold. The work to part is that strained film's, while the metal's surface energy, which sets the contact angle and caps the work of adhesion, is the unstrained one."], "work_of_adhesion_J_per_m2": 1.12, "work_to_part_J_per_m2": 1.77, "work_to_part_before_sides_relax_J_per_m2": 1.91, "work_to_part_by_PET_MAD_J_per_m2": 1.58, "given_back_as_sides_relax_J_per_m2": {"film": 0.08, "ceramic": 0.05}, "contact_angle_degrees": 0, "metal_surface_energy_J_per_m2": 0.56, "ceramic_surface_energy_mean_of_both_faces_J_per_m2": 1.83, "first_layer_above_highest_ceramic_atom_angstrom": 2.28, "first_layer_to_nearest_ceramic_atom": {"Ca–Si": {"least_angstrom": 2.85, "mean_angstrom": 3.0, "film_atoms": 8, "film_atoms_near_the_least": 6, "near_means_within_angstrom": 0.35}, "Ca–Hf": {"least_angstrom": 3.31, "mean_angstrom": 3.51, "film_atoms": 8, "film_atoms_near_the_least": 5, "near_means_within_angstrom": 0.35}}, "in_the_top_angstrom_of_a_cell_of_the_bare_face": "4 Si and 4 Hf", "area_angstrom2": 106.2, "film_principal_strains": [0.0733, -0.0724], "angle_as_laid_between_film_shortest_in_plane_bond_and_face_shortest_repeat_degrees": 18.0, "k_mesh": [3, 3, 1], "crystals": ["HfSi is indexed in Pnma, with a = 6.851 Å, b = 3.763 Å, c = 5.215 Å, as DFT relaxed it. It started from the Crystallography Open Database's entry 1538648, which PET-MAD relaxed first."], "structure_relaxed_by_PET_MAD": {"cell_angstrom": [[-10.178, 0.0, 0.0], [0.0, -10.43, 0.0], [0.0, 0.0, 31.705]], "elements": ["Si", "Si", "Si", "Si", "Hf", "Hf", "Hf", "Hf", "Hf", "Hf", "Hf", "Hf", "Si", "Si", "Si", "Si", "Si", "Si", "Si", "Si", "Hf", "Hf", "Hf", "Hf", "Hf", "Hf", "Hf", "Hf", "Si", "Si", "Si", "Si", "Si", "Si", "Si", "Si", "Hf", "Hf", "Hf", "Hf", "Hf", "Hf", "Hf", "Hf", "Si", "Si", "Si", "Si", "Si", "Si", "Si", "Si", "Hf", "Hf", "Hf", "Hf", "Hf", "Hf", "Hf", "Hf", "Si", "Si", "Si", "Si", "Ca", "Ca", "Ca", "Ca", "Ca", "Ca", "Ca", "Ca", "Ca", "Ca", "Ca", "Ca", "Ca", "Ca", "Ca", "Ca", "Ca", "Ca", "Ca", "Ca", "Ca", "Ca", "Ca", "Ca", "Ca", "Ca", "Ca", "Ca", "Ca", "Ca", "Ca", "Ca"], "positions_angstrom": [[-3.288, -3.368, 5.501], [-3.288, -8.584, 5.501], [-8.377, -4.456, 5.5], [-8.377, -9.671, 5.5], [-0.654, -3.247, 5.914], [-0.654, -8.462, 5.914], [-5.743, -4.577, 5.914], [-5.743, -9.792, 5.914], [-2.696, -0.665, 6.354], [-2.696, -5.88, 6.354], [-7.785, -1.943, 6.354], [-7.785, -7.159, 6.354], [-5.093, -1.916, 6.201], [-5.093, -7.131, 6.201], [-0.004, -0.693, 6.202], [-0.004, -5.908, 6.202], [-6.068, -3.289, 8.158], [-6.068, -8.504, 8.158], [-0.979, -4.534, 8.158], [-0.979, -9.75, 8.158], [-8.472, -4.568, 8.307], [-8.472, -9.784, 8.307], [-3.383, -3.255, 8.307], [-3.383, -8.47, 8.307], [-5.453, -0.656, 8.819], [-5.453, -5.871, 8.819], [-0.364, -1.952, 8.819], [-0.364, -7.167, 8.819], [-7.851, -1.881, 8.979], [-7.851, -7.097, 8.979], [-2.762, -0.726, 8.979], [-2.762, -5.942, 8.979], [-8.788, -3.334, 10.662], [-8.792, -8.548, 10.698], [-3.706, -4.486, 10.637], [-3.701, -9.705, 10.682], [-1.008, -4.582, 10.842], [-1.014, -9.793, 10.882], [-6.102, -3.248, 10.876], [-6.102, -8.464, 10.85], [-8.145, -0.649, 11.425], [-8.141, -5.854, 11.384], [-3.046, -1.966, 11.371], [-3.059, -7.179, 11.362], [-0.363, -1.92, 11.507], [-0.371, -7.146, 11.521], [-5.453, -0.686, 11.513], [-5.461, -5.888, 11.492], [-1.293, -3.332, 13.316], [-1.331, -8.529, 13.437], [-6.372, -4.485, 13.493], [-6.42, -9.737, 13.323], [-3.695, -4.541, 13.254], [-3.72, -9.781, 13.372], [-8.791, -3.258, 13.313], [-8.809, -8.476, 13.414], [-0.689, -0.654, 13.826], [-0.678, -5.876, 13.809], [-5.726, -1.953, 13.83], [-5.8, -7.195, 13.746], [-3.068, -1.926, 14.13], [-3.177, -7.032, 14.101], [-8.184, -0.752, 14.304], [-8.194, -5.906, 14.134], [-9.678, -10.515, 16.892], [-16.38, -9.434, 16.26], [-12.268, -8.104, 16.524], [-11.297, -14.147, 16.291], [-7.526, -13.378, 16.499], [-13.775, -11.712, 16.847], [-8.694, -17.098, 16.836], [-14.943, -15.73, 16.35], [-12.558, -10.082, 19.917], [-8.799, -8.775, 19.968], [-15.194, -7.582, 19.624], [-13.928, -14.05, 19.833], [-10.134, -12.82, 19.806], [-16.512, -11.415, 19.738], [-11.363, -16.618, 19.729], [-7.483, -15.309, 19.902], [-15.12, -9.8, 23.002], [-11.303, -8.496, 23.002], [-7.487, -7.192, 23.002], [-16.392, -13.711, 23.002], [-12.576, -12.407, 23.002], [-8.759, -11.103, 23.002], [-13.848, -16.319, 23.002], [-10.031, -15.015, 23.002], [-10.879, -10.669, 26.205], [-17.24, -9.365, 26.205], [-13.424, -8.061, 26.205], [-12.151, -14.58, 26.205], [-8.335, -13.276, 26.205], [-14.696, -11.973, 26.205], [-9.607, -17.188, 26.205], [-15.968, -15.884, 26.205]]}, "structure_relaxed_by_DFT": {"cell_angstrom": [[-10.178, 0.0, 0.0], [0.0, -10.43, 0.0], [0.0, 0.0, 31.705]], "elements": ["Si", "Si", "Si", "Si", "Hf", "Hf", "Hf", "Hf", "Hf", "Hf", "Hf", "Hf", "Si", "Si", "Si", "Si", "Si", "Si", "Si", "Si", "Hf", "Hf", "Hf", "Hf", "Hf", "Hf", "Hf", "Hf", "Si", "Si", "Si", "Si", "Si", "Si", "Si", "Si", "Hf", "Hf", "Hf", "Hf", "Hf", "Hf", "Hf", "Hf", "Si", "Si", "Si", "Si", "Si", "Si", "Si", "Si", "Hf", "Hf", "Hf", "Hf", "Hf", "Hf", "Hf", "Hf", "Si", "Si", "Si", "Si", "Ca", "Ca", "Ca", "Ca", "Ca", "Ca", "Ca", "Ca", "Ca", "Ca", "Ca", "Ca", "Ca", "Ca", "Ca", "Ca", "Ca", "Ca", "Ca", "Ca", "Ca", "Ca", "Ca", "Ca", "Ca", "Ca", "Ca", "Ca", "Ca", "Ca", "Ca", "Ca"], "positions_angstrom": [[-3.288, -3.368, 5.501], [-3.288, -8.584, 5.501], [-8.377, -4.456, 5.5], [-8.377, -9.671, 5.5], [-0.654, -3.247, 5.914], [-0.654, -8.462, 5.914], [-5.743, -4.577, 5.914], [-5.743, -9.792, 5.914], [-2.696, -0.665, 6.354], [-2.696, -5.88, 6.354], [-7.785, -1.943, 6.354], [-7.785, -7.159, 6.354], [-5.093, -1.916, 6.201], [-5.093, -7.131, 6.201], [-0.004, -0.693, 6.202], [-0.004, -5.908, 6.202], [-6.068, -3.289, 8.158], [-6.068, -8.504, 8.158], [-0.979, -4.534, 8.158], [-0.979, -9.75, 8.158], [-8.472, -4.568, 8.307], [-8.472, -9.784, 8.307], [-3.383, -3.255, 8.307], [-3.383, -8.47, 8.307], [-5.453, -0.656, 8.819], [-5.453, -5.871, 8.819], [-0.364, -1.952, 8.819], [-0.364, -7.167, 8.819], [-7.851, -1.881, 8.979], [-7.851, -7.097, 8.979], [-2.762, -0.726, 8.979], [-2.762, -5.942, 8.979], [-8.829, -3.336, 10.654], [-8.835, -8.549, 10.691], [-3.746, -4.483, 10.641], [-3.743, -9.697, 10.672], [-1.054, -4.563, 10.846], [-1.059, -9.772, 10.889], [-6.149, -3.257, 10.884], [-6.148, -8.468, 10.859], [-8.2, -0.651, 11.398], [-8.199, -5.854, 11.362], [-3.106, -1.958, 11.361], [-3.112, -7.168, 11.346], [-0.42, -1.903, 11.498], [-0.427, -7.128, 11.52], [-5.512, -0.691, 11.508], [-5.52, -5.892, 11.497], [-1.383, -3.326, 13.284], [-1.419, -8.526, 13.429], [-6.461, -4.47, 13.476], [-6.507, -9.725, 13.312], [-3.793, -4.519, 13.26], [-3.815, -9.757, 13.338], [-8.895, -3.265, 13.286], [-8.902, -8.476, 13.385], [-0.756, -0.66, 13.796], [-0.756, -5.871, 13.785], [-5.792, -1.921, 13.815], [-5.88, -7.178, 13.739], [-3.136, -1.892, 14.11], [-3.257, -7.019, 14.075], [-8.254, -0.765, 14.25], [-8.278, -5.906, 14.106], [-9.708, -10.598, 16.877], [-16.451, -9.444, 16.226], [-12.302, -8.172, 16.452], [-11.351, -14.12, 16.241], [-7.569, -13.491, 16.411], [-13.872, -11.743, 16.84], [-8.773, -17.149, 16.804], [-14.903, -15.805, 16.392], [-12.557, -10.104, 19.873], [-8.817, -8.799, 19.942], [-15.217, -7.633, 19.595], [-13.944, -14.074, 19.821], [-10.148, -12.859, 19.785], [-16.554, -11.46, 19.687], [-11.399, -16.637, 19.667], [-7.484, -15.339, 19.866], [-15.108, -9.796, 22.962], [-11.291, -8.492, 22.962], [-7.474, -7.188, 22.962], [-16.38, -13.708, 22.962], [-12.563, -12.404, 22.962], [-8.746, -11.1, 22.962], [-13.835, -16.315, 22.962], [-10.019, -15.011, 22.962], [-10.867, -10.665, 26.165], [-17.228, -9.362, 26.165], [-13.411, -8.058, 26.165], [-12.139, -14.577, 26.165], [-8.322, -13.273, 26.165], [-14.684, -11.969, 26.165], [-9.594, -17.184, 26.165], [-15.956, -15.88, 26.165]]}, "work_of_adhesion_is_capped": "The calculated work to part is larger than the metal's own work of cohesion, so the work of adhesion is the latter. The work to part is the interface's, and a margin of under about 0.1 J/m² doesn't settle which would break first.", "notes_on_the_results": {"warnings": ["By PET-MAD's energies of known phases, these two would react, by 0.10 eV an atom. This is their contact before any new phase has grown."]}, "run_times": ["search of a film's placings with PET-MAD (96 atoms): 65 s on 16 vCPUs (Intel Xeon).", "r²SCAN+rVV10 relaxation of a slab, 5 runs (32 to 96 atoms): 41 to 244 s each on 16 vCPUs (AMD EPYC, Intel Xeon)."]}